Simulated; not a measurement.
{"formula": "Tl3AlCl6", "space_group": "Cmc2_1", "property": "relaxed structure and formation energy", "method": {"name": "r²SCAN+rVV10", "program": "our DFT code"}, "notes": ["A learned potential took the relaxation's first steps, and DFT finished it. No distortion of lower symmetry was looked for, except any that an order of spins or orbitals brings, so the crystal may be unstable against one.", "The values with spin–orbit coupling rest on a further run, with no atom moved. All the others leave it out. In our tests on six compounds, our DFT code and VASP differed by 0.01 eV per atom on average in the coupling's effect on the formation energy.", "The hull is built from a list of measured and predicted phases of these elements, in the same method. Most of those were relaxed by a learned potential and then loosely by DFT, which in a few left the potential's cell as it was.", "Without spin–orbit coupling, which lowers free atoms of Tl, Pb, Bi and Po, the cohesive energy is too high.", "A label such as Tl1 counts that element's sites, in the structure's order.", "The formation energy is relative to hcp Tl, fcc Al and Cl₂ molecules.", "Our list of phases has no other structure of this formula, so none was compared.", "Without spin–orbit coupling, the gap in r²SCAN+rVV10 of a halide of Tl or Pb is typically about 10% too narrow.", "With spin–orbit coupling a gap in r²SCAN+rVV10 is usually too narrow, so it needn't be nearer the real one than the gap without."], "caution": "Some of these results are doubtful; see the notes after them.", "structure": {"cell": {"a": 10.935, "b": 15.703, "c": 7.506}, "sites": [["Tl", "4a", 0, 0.0999, 0], ["Tl", "8b", 0.1788, 0.4055, 0.0201], ["Al", "4a", 0, 0.2944, 0.5787], ["Cl", "4a", 0, 0.2644, 0.3021], ["Cl", "4a", 0, 0.4309, 0.6167], ["Cl", "8b", 0.1608, 0.2454, 0.7075], ["Cl", "8b", 0.1707, 0.0069, 0.2635]], "relaxed_in": "r²SCAN+rVV10", "before_relaxation": {"source": "a calculated one from the Alexandria database", "space_group": "Cmc2_1", "cell": {"a": 12.14, "b": 15.881, "c": 7.73}, "sites": [["Tl", "4a", 0, 0.0946, 0], ["Tl", "8b", 0.202, 0.4066, 0.0164], ["Al", "4a", 0, 0.3104, 0.5729], ["Cl", "4a", 0, 0.2964, 0.2962], ["Cl", "4a", 0, 0.4427, 0.6456], ["Cl", "8b", 0.1451, 0.2533, 0.6852], ["Cl", "8b", 0.1584, 0.0058, 0.2608]]}}, "values": {"formation_energy_eV_per_atom": -1.463, "energy_above_hull_meV_per_atom": 46, "cohesive_energy_eV_per_atom": 3.33, "band_gap_eV": 3.8, "gap_is_direct": false, "least_direct_gap_eV": 3.86, "density_g_per_cm3": 4.4, "volume_Å3_per_atom": 32.22, "magnetic_order": "none", "formation_energy_with_spin_orbit_eV_per_atom": -1.41, "band_gap_with_spin_orbit_eV": 3.58, "least_direct_gap_with_spin_orbit_eV": 3.63, "dimensions_of_bonding": 3, "is_polar": true, "nearest_neighbours_Å": {"Al–Cl": 2.13, "Tl–Cl": 2.88}, "neighbours": {"Tl1": "7 Cl at 3.07 to 3.62 Å", "Tl2": "5 Cl at 2.88 to 3.44 Å [2 more Cl at 3.63 Å]", "Al": "4 Cl (1 at 2.13, 2 at 2.15 and 1 at 2.16 Å) [AlCl₄ tetrahedron]", "Cl1": "1 Al at 2.13 Å and 1 Tl at 3.44 Å (Al–Cl–Tl 144°)", "Cl2": "1 Al at 2.16 Å and 2 Tl at 3.31 Å", "Cl3": "1 Al at 2.15 Å and 3 Tl (1 at 3.27, 1 at 3.44 and 1 at 3.62 Å)", "Cl4": "4 Tl at 2.88 to 3.09 Å"}, "shortest_distances_of_other_pairs_Å": {"Tl–Tl": 3.91}, "lowest_mixture_of_other_formulas": [{"formula": "TlAlCl4", "space_group": "P2_1/c", "share_of_atoms": 0.6, "formation_energy_eV_per_atom": -1.705, "structure_is_by_analogy": true}, {"formula": "TlCl", "space_group": "Pm-3m", "share_of_atoms": 0.4, "formation_energy_eV_per_atom": -1.214, "structure_is_from": "the Materials Project"}], "energy_above_that_mixture_meV_per_atom": 46}, "notes_on_the_results": {"notes": ["The crystal's relaxation moved far from the starting structure.", "Through its 7 Cl, Tl1 shares edges with 6 Tl and 1 Al, and corners with 4 Tl and 1 Al. Through its 5 Cl, Tl2 shares edges with 2 Tl, and corners with 7 Tl (Tl–Cl–Tl 72 to 142°) and 3 Al. Through its 4 Cl, Al shares an edge with 1 Tl, and corners with 7 Tl.", "The crystal's strongest bonds, judged by their lengths, formed chains before its relaxation, and now form a three-dimensional network. A bond that joins them, Tl–Cl, has shortened from 3.57 to 3.31 Å.", "No moments survive from a start with parallel spins.", "The band gap is indirect, from a point near k = (0.63, 0.02, 0.37) to the zone-boundary point k = (0, 1, 0). The least direct gap lies at the zone-boundary point k = (0, 1, 0). Here k is in the reciprocal axes of the conventional cell."], "on_the_method": {"known_error": "On compounds with a large volume per atom in our tests, it missed measured formation enthalpies by 0.06 eV per atom and volumes by 1.7% on average. Its competing phases and elements may have used any of our builds. Put on one zero, their energies agreed within 0.13 meV per atom in nine of ten, but about one magnetic run in fifty ended in another state."}}, "run_times": {"relaxation_and_ground_state": ["The learned potential PET-MAD, first guess at the structure, which DFT may not use (20 atoms): 13 s on 4 vCPUs (Intel Xeon).", "Our DFT code, r²SCAN+rVV10 single point, 2 runs (20 atoms): 14 s (12 k-points) and 32 s (16 k-points, spin-polarised) on 4 vCPUs (Intel Xeon 6975P-C).", "Our DFT code, r²SCAN+rVV10 relaxation (20 atoms, 16 k-points, 10 steps): 43 s on 4 vCPUs (AMD EPYC 9R45).", "Our DFT code, r²SCAN+rVV10 relaxation (20 atoms, 75 k-points, 2 steps): 3 s on one H100 GPU.", "Our DFT code, r²SCAN+rVV10 single point with band energies (20 atoms, 3×3×3 k-mesh, bands at 47 k-points): 3 s on one H100 GPU.", "Our DFT code, r²SCAN+rVV10 single point with band energies (20 atoms, 3×3×3 k-mesh, bands at 28 k-points): 56 s on 4 vCPUs (Intel Xeon 6975P-C).", "Our DFT code, r²SCAN+rVV10 single point with band energies (20 atoms, 3×3×3 k-mesh, bands at 8 k-points): 6 s on 16 vCPUs (AMD EPYC).", "Our DFT code, r²SCAN+rVV10+SOC single point with band energies, 2 runs (20 atoms, 12 k-points): 16 s (bands at 10 k-points) and 16 s (with a search for the band edges over many further k-points) on 16 vCPUs (AMD EPYC).", "Together these used 21 vCPU-minutes and 6 s of an H100."]}}